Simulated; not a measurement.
{"fragment": "O2", "formula": "O2", "covered_by": "acac*, 3 in the cell, or 1.6 a nm²", "abbreviations": {"acac": "acetylacetonate, C5H7O2"}, "face": "Ir(211)", "about": "Part of a network of reactions for the thermal atomic layer deposition of Ir on itself. The slab was cut from the crystal at rev-vdW-DF2's lattice (a = 3.859 Å), and is 8.5 Å thick, with its lowest 50% of atoms held. It has (111) terraces three atoms wide, between (100) steps. In rev-vdW-DF2's tests of this slab with Cl, CO and an adatom, a finer k-mesh than the energies' moved an energy of adsorption by up to 0.008 eV (0.4%), a wider cell (where the site was the same) by 0.009 eV (0.5%), and more held layers by 0.02 eV (1.2%), where the percentages are of those energies' mean size.", "method": "Plane-wave PAW DFT in our DFT code. rev-vdW-DF2 made the structures and vibrations, from starts that learned potentials proposed, and r²SCAN+rVV10, optB88-vdW and RPBE are single points on those structures. optB88-vdW is close kin to rev-vdW-DF2, so their agreement shows little. RPBE has no dispersion, so it binds large fragments too weakly, to the slab and to each other. A star marks what is adsorbed. Energies are electronic, with no zero-point energy unless they say so. PET-MAD ran with D3 dispersion. The slab is Ir120, with its lowest 60 atoms held, in a cell of 1.82 nm² by 27.5 Å, with a dipole correction. Its k-mesh is 2×2 shifted for structures and 2×2 shifted for energies, which are extrapolated from a Gaussian smearing of 0.2 eV. Each energy had a search for lower electronic states. rev-vdW-DF2's also tested for a magnet, and the other methods have spin only where it found one. In a bond or a structure the slab's atoms are marked (s) and the layer's (l), and z is from the slab's highest atom under the layer alone. Atoms count as bonded within 1.22 times the sum of their covalent radii plus 0.1 Å, and hollows of different stacking aren't told apart. Wavenumbers are with the slab held still, so by the reduced mass the stretch of a bond to one of its atoms is too low, by up to about half where that atom is much the lighter. The layer is held still too, so the stretch of a heavy atom's bond to one of its light atoms can be several times too low. The layer's copies are spectators, and whatever the equation names is added to them. Every structure has that same count, which stay whole on the slab but are arranged anew, and its energy is taken against the layer alone, as its own search arranged it, which needn't be the lowest way. What is added can squeeze the spectators into the rest of a small cell, which can cost more than on a wide face at this coverage. Only a metal atom that is added, bare or in a complex, may bond to spectators, and not if one of its ligands is their like. Any other bond to one counts as another species, and so as another step. Whether such a layer would form, or last at a process's temperature, isn't tested here.", "the_layer_alone_in_rev-vdW-DF2": {"copies_by_their_bonds": {"C to 1 Ir (×2); O to 1 Ir (×2)": 2, "C to 1 Ir (×3); O to 1 Ir (×2)": 1}}, "known_errors": ["Against 9 binding energies of H, O and small molecules on Ru, Rh and Ir, derived from measurements, the mean absolute error was 0.33 eV (29% of the mean size) in rev-vdW-DF2, 0.49 (43%) in r²SCAN+rVV10, 0.33 (29%) in optB88-vdW and 0.29 (25%) in RPBE. In rev-vdW-DF2, all of them were too strong. RPBE's error is mostly that of NH₃ and two alkanes, which it binds too weakly or not at all. In rev-vdW-DF2, 7 differences between them of over 0.2 eV (0.61 on average) were 25% off, and 100% had the right sign. So rev-vdW-DF2 missed our pass mark (0.2 eV and 25%, with differences under 50% off and 85% right in sign). Trends between faces are barely tested. No measured case had a halogen, a precursor or a large ligand, or was on Mo or a compound.", "That check is of clean faces. Among spectators only two values were checked, water's binding among O on Ru and CO's barrier to burning among O on Rh (with 0.44 of a layer, against the measured 0.5), and the mean absolute error was 0.18 eV (20% of the mean size) in rev-vdW-DF2, 0.33 (37%) in r²SCAN+rVV10, 0.18 (21%) in optB88-vdW and 0.27 (30%) in RPBE. These are too few for a pass.", "A lower arrangement may exist. A fragment that is no step's reactant has seldom had such a start.", "Of 161 random states and tops on covered faces, a search twice as long from another seed found one lower by over 0.1 eV for 29 (18%), by 1.12 eV at most, and only a higher one for 25. It found one for 1 of the 2 that had none.", "In 14 random cases with no spin in the narrower cells, VASP's r²SCAN+rVV10 gave the saddles' heights over their two ends within 0.008 eV of this program's on average (1.0% of their mean size), and 0.04 eV at worst."], "search": "The learned potential PET-MAD relaxed 56 starts, and then 32 changes to the lowest. The starts brought the free molecule down onto the layer or into a hole in it, or took its poses from the clean face, so a lower form may lie behind a barrier. Some were set aside, as it bonded to a spectator (2 starts); it broke up (2 starts). Another learned potential relaxed the lowest again. DFT relaxed 6 of the proposed structures.", "reaction": "O2(g) → O2*", "its_energy_eV": {"covered": {"rev-vdW-DF2": -0.19, "r²SCAN+rVV10": -0.08, "optB88-vdW": -0.26, "RPBE": -0.21, "range": "0.18 eV, 97% of their mean size (0.18 eV without RPBE)", "signs": "agree"}, "clean": {"rev-vdW-DF2": -2.56, "r²SCAN+rVV10": -2.52, "optB88-vdW": -2.58, "RPBE": -1.97}}, "in_rev-vdW-DF2": {"bonded": "it lies clear of the slab", "bonded_on_the_clean_face": "O to 1 Ir (×2)", "bonds_to_the_slab_Å": "none, and the nearest contact is 4.67 Å", "own_bonds_Å": {"O1–O2": 1.24}, "bader_charge_e": -0.19, "bader_charges_e": {"O1": -0.1, "O2": -0.09}, "work_function_eV": {"the_layer_alone": 4.23, "with_it": 4.39}, "moment_of_the_cell_μB": 1.8, "wavenumbers_cm-1": "27 39 47 62 84 1360", "to_the_nearest_spectators_Å": ["O1–H(l) 2.49", "O1–H(l) 2.68", "O1–H(l) 3.25"], "structure_Å": "O1 0.00 0.00 4.41; O2 0.90 0.64 4.98; H(l) -0.60 -2.38 4.02; H(l) -0.46 1.99 2.69; H(l) -2.91 -0.96 3.34"}, "notes": ["Some of the clean face's values are from a cell of another width.", "O2* is bound differently on the clean face (O to 1 Ir (×2)), so the two faces' values are of unlike states."], "doubts": ["Some of these results are doubtful; see the notes after them."], "notes_on_the_results": {"doubts": ["In rev-vdW-DF2 4 of 6 starts of O2* didn't stay as they were. The lowest of those became 2 O*, 3.50 eV below the given state, which may be short-lived.", "On PET-MAD 7 of 40 starts of O2* on the clean face broke up, so it may split as it lands. Its state is only the lowest that stayed whole."]}, "run_times": ["a search for a fragment's layers with the learned potential PET-MAD (260 atoms): 10,130 s on 16 vCPUs (AMD EPYC).", "anneals by molecular dynamics, and relaxations with a learned potential, and not DFT (162 atoms): 131 s on one shared H100.", "relaxations with a learned potential, and not DFT, 2 runs (162 to 164 atoms): 2 s each on one shared H100.", "rev-vdW-DF2 relaxation of a slab in our DFT code, 11 runs (162 to 164 atoms): 926 to 4,446 s each on 16 vCPUs (AMD EPYC, Intel Xeon).", "rev-vdW-DF2 single point on a slab in our DFT code, with a search for lower electronic states, 4 runs (162 to 164 atoms): 196 to 1,807 s each on 16 vCPUs (AMD EPYC, Intel Xeon).", "a search for a fragment's poses with the learned potential PET-MAD (122 atoms): 337 s on 16 vCPUs (Intel Xeon).", "a search for a fragment's poses among spectators with the learned potential PET-MAD (164 atoms): 923 s on 16 vCPUs (Intel Xeon).", "r²SCAN+rVV10 single point on a slab in our DFT code, with a search for lower electronic states, 2 runs (162 to 164 atoms): 373 to 2,728 s each on 16 vCPUs (AMD EPYC, Intel Xeon).", "optB88-vdW single point on a slab in our DFT code, with a search for lower electronic states, 2 runs (162 to 164 atoms): 160 to 729 s each on 16 vCPUs (AMD EPYC).", "RPBE single point on a slab in our DFT code, with a search for lower electronic states, 2 runs (162 to 164 atoms): 88 to 392 s each on 16 vCPUs (AMD EPYC).", "rev-vdW-DF2 force constants of an adsorbate by finite differences in our DFT code (164 atoms): 1,795 s on 16 vCPUs (AMD EPYC)."]}